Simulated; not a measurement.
{"formula": "C3H4BN2Cl3", "space_group": "P-1", "property": "point defect", "of": {"defect": "H vacancy", "site": ["H", "2i", 0.4476, 0.7313, 0.8589]}, "method": {"name": "HSE06 supercell at one k-point, with the atoms held where r²SCAN+rVV10 left them after a search in PBEsol, and corrected for its size", "program": "VASP 6.6.1, with our DFT code for the band gap and the permittivities, and pydefect 0.10.1 for the correction"}, "notes": ["Only the nearest neighbours are listed, so longer bonds may be left out.", "The remaining notes are on the crystal's structure and ground state.", "In a crystal of molecules, the gap in r²SCAN+rVV10 was typically 35 to 45% narrower than by G₀W₀ in our tests."], "caution": "Some of these results are doubtful; see the notes after them.", "values": {"host_band_gap_eV": 5.69, "stable_charges": [1, 0, -1], "further_charges_may_be_stable": true, "transition_levels": [{"charges": "+1/0", "above_valence_band_eV": 2.25, "below_conduction_band_eV": 3.44}, {"charges": "0/-1", "above_valence_band_eV": 2.66, "below_conduction_band_eV": 3.03}]}, "structure": {"cell": {"a": 5.986, "b": 7.166, "c": 8.467, "alpha": 84.48, "beta": 80.77, "gamma": 71.25}, "sites": [["C", "2i", 0.0252, 0.1388, 0.3188], ["C", "2i", 0.0538, 0.6624, 0.6693], ["C", "2i", 0.3006, 0.74, 0.7969], ["H", "2i", 0.0198, 0.4324, 0.382], ["H", "2i", 0.1263, 0.0414, 0.7898], ["H", "2i", 0.1768, 0.0269, 0.3588], ["H", "2i", 0.4476, 0.7313, 0.8589], ["B", "2i", 0.402, 0.3688, 0.7608], ["N", "2i", 0.1318, 0.9051, 0.7619], ["N", "2i", 0.2573, 0.5884, 0.7419], ["Cl", "2i", 0.2551, 0.251, 0.9363], ["Cl", "2i", 0.2942, 0.6513, 0.2042], ["Cl", "2i", 0.4097, 0.2437, 0.5769]], "relaxed_in": "r²SCAN+rVV10", "starting_structure": "a measured one from the Crystallography Open Database"}, "ground_state": {"method": "r²SCAN+rVV10", "program": "our DFT code", "energy_above_hull_meV_per_atom": 143, "magnetic_order": "none"}, "notes_on_the_results": {"notes": ["Charges from +3 to −1 were calculated, in a supercell of 78 atoms whose images lie 10.6 Å apart. There, at one mean-value k-point, away from Γ, VASP relaxed twelve defect structures with PBEsol, and then, with r²SCAN+rVV10, the best at each charge that the defect held. A relaxation stops, often at its first step in the second functional, once it is predicted to gain under 4 meV more in the first or 8 meV in the second, and that gain is counted. One that runs out of steps may have up to 50 meV left. The size correction (after Kumagai and Oba) uses a static permittivity of 3.2 to 4.1 by axis. Of two sites it is on the one that is lowest at a charge of +1, by 2.04 eV in PBEsol. Its other charges were started only there, and on another site its levels may differ. Of the four sites that H has, only three were calculated.", "VASP then ran HSE06 on three of the defect's structures and on the perfect cell, with the atoms held. Those are the states that were stable in r²SCAN or might become so, and the hybrid hasn't tested any other charge. The valence-band top is the perfect cell's highest level, moved by r²SCAN's step from its k-point to the true top, and the gap of 5.7 eV is HSE06's by our DFT code.", "As the Fermi level rises through the gap, the defect's charge seems to go from +1 to 0, then −1. (+1/0) lies 2.25 eV above the valence-band top and 3.44 eV below the conduction-band bottom. (0/−1) lies 2.66 eV above the valence-band top and 3.03 eV below the conduction-band bottom.", "Counting from the valence-band top, the study from r²SCAN+rVV10's energies, in the same gap, has (+1/0) at 2.04 eV; (0/−1) at 2.69 eV.", "At a charge of +1, one Cl atom nearby moves 1.3 Å towards the site, and then has 1 C at 1.66 Å. At a charge of 0, with one unpaired electron and 84% of the atoms' spin on one C, its nearest C (at first 1.08 Å away) moves about 0.05 Å inwards. At a charge of −1, its nearest C (at first 1.08 Å away) moves about 0.1 Å inwards.", "It didn't settle on every site, so a lower one may have been missed.", "The study in r²SCAN has these doubts, which the hybrid hasn't tested. A separate search, for the crystal's doping limits, found this defect lower, with a formation energy at the valence-band top of 3.70 eV at a charge of −1, though perhaps on another site. So a stable charge or a level may be missing or wrong here.", "HSE06 often makes so wide a gap too narrow, by a few tenths of an eV or, in the widest, by over 2 eV, so levels may lie further from one edge or both than is given, and one just inside the true gap may be missed."], "on_the_method": {"known_error": "This sort of defect wasn't checked systematically, but donors' levels deeper than 0.1 eV were 0.3 eV from measured ones on average, and anion vacancies' 0.5 eV."}}, "run_times": {"this_property": ["Our DFT code, r²SCAN single point (26 atoms, 32 k-points): 13 s on 4 vCPUs (AMD EPYC).", "Our DFT code, r²SCAN single point (26 atoms, 140 k-points): 17 s on 16 vCPUs (AMD EPYC).", "Our DFT code, r²SCAN single point with band energies, 4 runs (26 atoms): from 7 s (32 k-points, bands at 31 k-points) to 13 s (32 k-points, bands at 131 k-points) on 16 vCPUs, summing to 38 s.", "Our DFT code, HSE06 single point with band energies (26 atoms, 18 k-points, bands at 2 k-points): 1.8 min on 16 vCPUs (Intel Xeon).", "Our DFT code, r²SCAN DFPT Γ-point phonons, permittivity and Born charges with their ground state (26 atoms, 32 k-points, further k-points of its own for the field's response): 63 s on 16 vCPUs (Intel Xeon).", "pydefect, finite-size charge corrections, 14 runs: 2 to 3 s each on 4 vCPUs, summing to 30 s.", "Its runs, timed or not, include those on the perfect crystal, and the semilocal search for the defect's structures."]}}